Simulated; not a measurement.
{"formula": "Na6NiF8", "space_group": "Fm-3m", "property": "refractive index and optical absorption", "method": {"name": "r²SCAN+U by independent particles, moved to HSE06's gap, without excitons, local fields, phonons or spin–orbit coupling", "program": "dft", "known_error": "We have no test on magnets, and in our tests on 54 other crystals with direct gaps over 1.2 eV, it missed the refractive index measured below the gap by 3% on average."}, "notes": ["In a magnet one shift for all transitions is crude, and those within an ion's own shell, which colour many such crystals, are missing.", "The onsets share the error of HSE06's gap. In our tests on 44 magnetic insulators of 3d metals, HSE06 missed the measured gap, mostly an edge of absorption, by 0.7 eV on average, and was usually too wide.", "The remaining notes are on the crystal's structure and ground state.", "In our tests on five chlorides and bromides, the gap in r²SCAN with a U was up to 1.5 eV too narrow. We have tested no fluoride, whose gap may be several eV too narrow.", "r²SCAN+U can choose the wrong magnetic order, or give one to a crystal that really has none."], "caution": "The crystal's structure or ground state is in some doubt; see the notes after the results.", "structure": {"cell": {"a": 9.143}, "sites": [["Na", "24d", 0, 0.25, 0.25], ["Ni", "4a", 0, 0, 0], ["F", "8c", 0.25, 0.25, 0.25], ["F", "24e", 0.2207, 0, 0]], "relaxed_in": "r²SCAN+U (U = 2.4 eV on Ni)", "starting_structure": "a calculated one, made by putting other elements into a structure from the Materials Project or the Crystallography Open Database and relaxing it with the learned potential PET-OMat"}, "values": {"refractive_index_at_long_wavelengths": 1.36, "electronic_permittivity": 1.84, "refractive_index_at_589_nm": 1.36, "abbe_number": 85, "onset_of_direct_absorption_at_1_per_μm_eV": 8.07, "onset_above_band_gap_eV": 1.55, "onset_of_direct_absorption_at_10_per_μm_eV": 8.17, "direct_absorption_at_589_nm_per_μm": 0, "efficiency_of_an_ideal_solar_cell_0.5_μm_thick_by_direct_absorption_percent": 0.0}, "ground_state": {"method": "r²SCAN+U", "program": "dft", "energy_above_hull_meV_per_atom": 0, "magnetic_order": "ferromagnetic", "kind_of_order_is_decided_in_this_method": false}, "notes_on_the_results": {"notes": ["Every transition is moved up by 1.07 eV, which makes the least direct gap 6.52 eV, as in HSE06. That is also its band gap.", "The transition across r²SCAN+U's least direct gap, at X, is forbidden or nearly so: its Kane energy 2|p|²/m is under 0.01 eV. No transition at that point up to 3.0 eV higher has a mean Kane energy of 1 eV.", "Direct absorption that is under 1 per μm, but can still matter in a thick piece, begins at the least direct gap of 6.52 eV.", "Up to 14 eV, the mean ε₂, smoothed by 0.1 eV, has peaks of 0.93 at 8.8 eV and 1.3 at 9.7 eV.", "The remaining notes are on the crystal's structure and ground state.", "The magnetic order is undecided, since the lowest states are too close to rank with confidence.", "The gap depends on the order: in r²SCAN+U and on the same k-points, another state, with opposed spins and no net moment, has a gap that is 0.05 eV wider."]}, "run_times": {"this_property": ["HSE06 single point with band energies (15 atoms, 3×3×3 k-mesh, bands at 3 k-points, spin-polarised): 29 s on 16 vCPUs (Intel Xeon).", "r²SCAN+U single point with independent-particle optics (15 atoms, 6×6×6 k-mesh, 113 bands, k·p interpolation between the k-points, spin-polarised): 72 s on 4 vCPUs (Intel Xeon).", "r²SCAN+U single point with independent-particle optics (15 atoms, 6×6×6 k-mesh, 1 k-point for the optics, 33 empty bands, spin-polarised): 41 s on 4 vCPUs (Intel Xeon).", "Together these used 15 vCPU-minutes."]}}